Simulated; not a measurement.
{"formula": "Y8C3As2", "space_group": "C2/m", "property": "relaxed structure and formation energy", "method": {"name": "r²SCAN", "program": "dft", "known_error": "On alloys and other crystals with few anions or none in our tests, it missed measured formation enthalpies by 0.05 eV per atom and volumes by 1.5% on average. Its competing phases and elements may have used any of our builds. Put on one zero, their energies agreed within 0.13 meV per atom in nine of ten, but about one magnetic run in fifty ended in another state."}, "notes": ["A learned potential took the relaxation's first steps, and DFT finished it. No distortion of lower symmetry was looked for, except any that an order of spins or orbitals brings, so the crystal may be unstable against one.", "The hull is built from a list of measured and predicted phases of these elements, in the same method. Most of those were relaxed by a learned potential and then loosely by DFT, which in a few left the potential's cell as it was.", "In our tests the cohesive energies of 22 transition metals missed by 0.4 eV per atom on average, and a compound carries its elements' errors in proportion.", "The states at the Fermi level are averaged over about 0.1 eV.", "A label such as Y1 counts that element's sites, in the structure's order.", "Our list of phases has no other structure of this formula, so none was compared.", "r²SCAN can give a metal moments that are too large, or that the real one lacks, and can choose the wrong order."], "caution": "Some of these results are doubtful; see the notes after them.", "structure": {"cell": {"a": 13.976, "b": 7.301, "c": 6.432, "beta": 106.46}, "sites": [["Y", "4i", 0.0972, 0, 0.3957], ["Y", "4i", 0.4033, 0, 0.5904], ["Y", "8j", 0.1034, 0.2431, 0.8897], ["C", "2a", 0, 0, 0], ["C", "4h", 0, 0.2466, 0.5], ["As", "4i", 0.2538, 0, 0.8123]], "relaxed_in": "r²SCAN", "before_relaxation": {"source": "a calculated one from the Alexandria database", "space_group": "C2/m", "cell": {"a": 14.132, "b": 7.309, "c": 6.389, "beta": 107.63}, "sites": [["Y", "4i", 0.0974, 0, 0.4021], ["Y", "4i", 0.4012, 0, 0.5909], ["Y", "8j", 0.102, 0.2383, 0.8952], ["C", "2a", 0, 0, 0], ["C", "4h", 0, 0.2546, 0.5], ["As", "4i", 0.2552, 0, 0.8249]]}}, "values": {"formation_energy_eV_per_atom": -0.727, "energy_above_hull_meV_per_atom": 121, "cohesive_energy_eV_per_atom": 5.46, "band_gap_eV": 0.0, "states_at_fermi_level_per_eV_per_atom": 0.47, "unenhanced_sommerfeld_coefficient_mJ_per_K2_per_mol_of_atoms": 1.11, "density_g_per_cm3": 4.73, "volume_Å3_per_atom": 24.21, "magnetic_order": "ferromagnetic", "kind_of_order_is_decided_in_this_method": false, "net_moment_μB_per_formula_unit": 3.25, "dimensions_of_bonding": 3, "is_polar": false, "nearest_neighbours_Å": {"Y–C": 2.46, "Y–As": 2.84}, "neighbours": {"Y1": "3 C (2 at 2.46 and 1 at 2.52 Å), 1 As at 2.94 Å and 9 Y at 3.35 to 3.73 Å", "Y2": "2 C at 2.46 Å (98° apart), 1 As at 2.84 Å and 7 Y at 3.23 to 3.65 Å", "Y3": "2 C at 2.51 Å (94° apart), 2 As at 2.90 and 3.00 Å and 6 Y at 3.39 to 3.62 Å", "C1": "6 Y (4 at 2.51 and 2 at 2.52 Å)", "C2": "6 Y (4 at 2.46 and 2 at 2.51 Å)", "As": "6 Y at 2.84 to 3.00 Å"}, "lowest_mixture_of_other_formulas": [{"formula": "Y2C", "space_group": "R-3m", "share_of_atoms": 0.692, "formation_energy_eV_per_atom": -0.418, "structure_is_from": "the Materials Project"}, {"formula": "YAs", "space_group": "Fm-3m", "share_of_atoms": 0.308, "formation_energy_eV_per_atom": -1.816, "structure_is_from": "the Materials Project"}], "energy_above_that_mixture_meV_per_atom": 121}, "notes_on_the_results": {"notes": ["A rougher run with slight opposed spins ended close enough in energy to parallel spins that those may not be the lowest, so the kind of order isn't decided.", "Through its 3 C and 1 As, Y1 shares edges with 5 Y, and corners with 10 Y (Y–C/As–Y 90 to 180°). Through its 2 C and 1 As, Y2 shares an edge with 1 Y, and corners with 13 Y (Y–C/As–Y 83 to 178°). Through its 2 C and 2 As, Y3 shares edges with 4 Y, and corners with 12 Y (Y–C/As–Y 77 to 180°).", "The formation energy is relative to hcp Y (ferromagnetic in r²SCAN, unlike the real metal; the moments lower that metal by about 40 meV per Y atom), graphite and black As (not its usual form)."]}, "run_times": {"relaxation_and_ground_state": ["The learned potential PET-MAD, first guess at the structure, which DFT may not use (13 atoms): 11 s on 4 vCPUs (Intel Xeon).", "r²SCAN single point, 2 runs (13 atoms): 19 s (32 k-points, spin-polarised) and 23 s (120 k-points, light settings) on 4 vCPUs (Intel Xeon).", "r²SCAN single point, 10 runs (13 atoms): from 8 s to 69 s (both of those: 120 k-points, spin-polarised, light settings) on 16 vCPUs, summing to 4.2 min.", "r²SCAN relaxation, 2 runs (13 atoms, 135 k-points, 6 steps): 11 s and 45 s (spin-polarised) on 16 vCPUs.", "r²SCAN single point with band energies (13 atoms, 294 k-points, bands at 189 k-points, spin-polarised): 47 s on 16 vCPUs (AMD EPYC).", "Together these used 99 vCPU-minutes."]}}